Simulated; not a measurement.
{"formula": "Ca6In2ON", "space_group": "Fm-3m", "property": "orbital make-up of the electronic states", "method": {"name": "r²SCAN, with Löwdin's projections of the states", "program": "our DFT code", "known_error": "In our tests on 61 crystals, our DFT code and VASP agreed within 0.05 eV on a centre and 1 point on a share nine times in ten, but another choice of orbitals often changes a share by 10 to 60% of itself, and typically moves a centre by 0.1 eV, or by 0.3 for an early metal's d and 0.7 for a metal's p."}, "notes": ["Our DFT code projects the states on free atoms' orbitals, made orthogonal by Löwdin's method, and our own script averages over energy, so counts and shares are approximate.", "A shell's centre is the mean energy of the middle 80% of its filled states, over all its element's atoms, and its marks are the means around their 10% and 90% points. Its count includes its share of the bonds, so a formally empty shell has one too.", "What a shell has below the lowest energy that is counted, as in the 2s bands of N, O and F, is left out, so its count can be short.", "Energies are from the Fermi level, and states are counted down to −12 eV, or −17 for In 5s. A shell may have gaps between its marks, so its centre is a mean and needn't be a level. Weight in a distant band can pull a mark far out, and the centre too.", "Densities of states are of both spins, and are converged to about 5%, except beside narrow peaks and in dips. Those at the Fermi level are averaged over about 0.1 eV, so beside a steep edge they take in its tail.", "The rest of the states lies in shells that aren't named, such as most elements' outer s, or in no orbital, as between the atoms. Most metals' empty p shells aren't projected on, so their neighbours' counts and shares take in part of that weight.", "The empty d shell of Ca is projected on for the shares, and not for the counts.", "The d shell of Ca is wide enough to take in part of the neighbours' states, so its weight at the Fermi level can be too high.", "These states are calculated without spin–orbit coupling, which would split In 5p."], "caution": "The crystal's structure or ground state is in some doubt; see the notes after the results.", "values": {"filled_shells": {"In 5s": {"electrons_per_atom": 1.6, "centre_eV": -5.24, "lower_mark_eV": -5.8, "upper_mark_eV": -3.5}, "In 5p": {"electrons_per_atom": 3.4, "centre_eV": -0.9, "lower_mark_eV": -2.2, "upper_mark_eV": -0.2}, "O 2p": {"electrons_per_atom": 5.4, "centre_eV": -4.02, "lower_mark_eV": -4.1, "upper_mark_eV": -3.2}, "N 2p": {"electrons_per_atom": 4.9, "centre_eV": -1.96, "lower_mark_eV": -2.4, "upper_mark_eV": -1.0}}, "states_at_the_fermi_level_per_eV_per_atom": 0.61, "mean_states_per_eV_per_atom_in_ranges_from_the_fermi_level": {"−1.5 to 0 eV": 0.55, "−0.3 to 0 eV": 0.55, "0 to 0.3 eV": 0.7, "0 to 1.5 eV": 0.22}, "shares_at_the_fermi_level_percent": {"In 5p": 50, "Ca 3d": 43, "N 2p": 1, "In 5s": 1, "O 2p": 1, "the rest": 4}, "states_at_the_fermi_level_per_eV_per_atom_of_its_element": {"Ca 3d": 0.44, "In 5s": 0.017, "In 5p": 1.52, "O 2p": 0.032, "N 2p": 0.083}}, "structure": {"cell": {"a": 9.788}, "sites": [["Ca", "24e", 0.2526, 0, 0], ["In", "8c", 0.25, 0.25, 0.25], ["O", "4a", 0, 0, 0], ["N", "4b", 0.5, 0.5, 0.5]], "relaxed_in": "r²SCAN", "starting_structure": "a calculated one from the Alexandria database"}, "ground_state": {"method": "r²SCAN", "program": "our DFT code", "energy_above_hull_meV_per_atom": 26, "magnetic_order": "ferromagnetic", "kind_of_order_is_decided_in_this_method": false}, "notes_on_the_results": {"notes": ["Within 1.5 eV of the Fermi level the density of states, per eV and atom and averaged over about 0.1 eV, is highest (0.73) at +0.15 eV. It stays above half of that from −1.33 to +0.38 eV. Within 1.5 eV of the Fermi level it is lowest (0.014) at +1.00 eV.", "The remaining notes are on the crystal's structure and ground state.", "The magnetic order is undecided, since the lowest states are too close to rank with confidence. DFT often gives a metal weak moments that the real one lacks, so this one's may not be real."]}, "run_times": {"this_property": ["Our DFT code, r²SCAN single point with density of states, 2 runs (10 atoms, 7×7×7 k-mesh, 12×12×12 k-mesh for the density of states, spin-polarised): 22 to 23 s each on 16 vCPUs (AMD EPYC).", "Of these, the runs added for the analysis of the shells (methods run: r²SCAN) used 6.1 vCPU-minutes.", "Of these, the runs added for the analysis of the Fermi level (methods run: r²SCAN) used 5.9 vCPU-minutes.", "A calculation may also rest on runs that weren't added for it."]}}